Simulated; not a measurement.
{"formula": "HgRu2O6", "space_group": "P-31m", "property": "magnetic ground state among collinear orders", "method": {"name": "r²SCAN", "program": "dft", "known_error": "On insulators without a U in our tests, it told rightly whether a magnet has a net moment or is an antiferromagnet in 124 of 135, missed measured ordered moments by 0.4 μB on average, and gave an order to 9 of 22 that really have none. Its competing phases and elements may have used any of our builds. Put on one zero, their energies agreed within 0.13 meV per atom in nine of ten, but about one magnetic run in fifty ended in another state."}, "notes": ["The moments are spins alone, and a site's is that within a sphere whose radius is about 0.4 of its atom's shortest bond. That holds only a third to three quarters of a 4d or 5d ion's spin.", "The values with spin–orbit coupling rest on a further run, with no atom moved and the spins started along c. All the others leave it out.", "The magnetic orders were compared without spin–orbit coupling, which is strong on Ru, and can change which is lowest."], "caution": "Some of these results are doubtful; see the notes after them.", "structure": {"cell": {"a": 5.19, "c": 4.791}, "sites": [["Hg", "1a", 0, 0, 0], ["Ru", "2d", "1/3", "2/3", 0.5], ["O", "6k", 0.3733, 0, 0.2811]], "relaxed_in": "r²SCAN", "starting_structure": "a calculated one from the Alexandria database"}, "values": {"magnetic_order": "antiferromagnetic", "kind_of_order_is_decided_in_this_method": true, "net_moment_μB_per_formula_unit": 0.0, "site_moments_μB": {"Ru": [1.38, -1.38], "O": [0.19, -0.19, 0.03, -0.03, 0.0]}, "with_spin_orbit": {"sizes_of_spin_moments_μB": {"Ru": 1.37, "O": {"from": 0.0, "to": 0.19}}}, "without_it_on_the_same_k_points": {"sizes_of_spin_moments_μB": {"Ru": 1.38, "O": {"from": 0.0, "to": 0.19}}}, "list_of_orders": [{"order": "the ground state's order (spins opposed in 2/3 of the Ru–Ru pairs at 2.97 Å, half at 4.91 Å and 1/3 at 5.95 Å)", "energy_meV_per_magnetic_atom": -86}, {"order": "spins opposed in 2/3 of the Ru–Ru pairs at 2.97 Å, none at 4.91 Å and 1/3 at 5.95 Å", "energy_meV_per_magnetic_atom": -85}, {"order": "spins opposed in all of the Ru–Ru pairs at 2.97 Å, none at 4.91 Å and all at 5.95 Å", "energy_meV_per_magnetic_atom": -82}, {"order": "spins opposed in all of the Ru–Ru pairs at 2.97 Å, all at 4.91 Å and all at 5.95 Å", "energy_meV_per_magnetic_atom": -81}, {"order": "parallel spins", "energy_meV_per_magnetic_atom": 0}]}, "ground_state": {"method": "r²SCAN", "program": "dft", "energy_above_hull_meV_per_atom": 36}, "notes_on_the_results": {"notes": ["By their coarse meshes of k-points, the list's energies can be several meV off.", "Spins are opposed in 2/3 of the Ru–Ru pairs at 3.00 Å.", "This is the lowest state found from 11 collinear starts. The list's distances and energies, per Ru, are from rougher runs with fewer k-points, on the structure relaxed from parallel spins. With the two compared states relaxed and with the full k-points, this state lies 120 meV per Ru below parallel spins. The list leaves out further states, from −79 up.", "In its magnetic order, a distortion strains the crystal by up to 0.8% and shifts atoms by up to 0.05 Å, which is averaged out in the structure that is given.", "The ground state's band edges weren't searched for again with spin–orbit coupling, so its gap with that may be too wide.", "Without a U, the gap in r²SCAN of a compound with moments on an open d shell can be several times too narrow."]}}